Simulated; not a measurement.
{"series": "Core levels after adsorption of SiMeCl3 on the close-packed faces of bare metals", "what_changes": "the metal", "about": "These values are gathered from the members' own records, and the series may have further members that aren't given here. A pair of members is compared in the methods that have both. The methods disagree on it if two put it in opposite orders, each by more than any stated margin, and it's otherwise too close to tell if one is within that margin. Signs are counted likewise. A percentage is null where the mean size is within the margin. Agreement between methods doesn't show that they're right.", "quantities": [{"quantity": "Si 2p3/2 binding energy from the Fermi level, in eV", "methods_and_checks": ["Plane-wave PAW DFT in VASP 6.6.1, as the difference of total energies with and without a core hole, corrected on a surface for the hole's periodic images. Each functional takes the same structure, which r²SCAN+rVV10 in our DFT code relaxed, mostly from a learned potential's proposal. Each element's binding energies are tied to one measured line, so the functionals' agreement on their size shows little, and it's their changes between members that test them. The runs have a frozen core, and on our test molecules r²SCAN's 2p shifts of Al, Si, P and S were on average 6 to 7% larger than all-electron PySCF's, by up to 0.6 eV, and some metals' were off by as large a share or more. A small shift whose initial- and final-state parts nearly cancel can be off by a larger one. A member with unlike atoms of an element gives the sort that its note names. Unless the quantity names an element, that atom can be of another element from one member to the next, as the one that binds comes first. Outside metals each face has its own zero, its vacuum level, so a change of binding energy between faces includes that of their potentials, and spectra wouldn't show it as it stands. Members can differ in their site and coverage, and their own records have the known errors."], "members": [{"member": "bare Mo(110)", "note": "2p3/2 of Si in SiMeCl3, bonded to C and 3 Cl; its sort is unchecked against measurements", "r²SCAN": 103.04, "RPBE": 102.79, "PBEsol": 102.75}, {"member": "bare Ru(0001)", "note": "2p3/2 of Si in SiMeCl3, bonded to C and 3 Cl; its sort is unchecked against measurements", "r²SCAN": 102.9, "RPBE": 102.65, "PBEsol": 102.59}, {"member": "bare Rh(111)", "note": "2p3/2 of Si in SiMeCl3, bonded to C and 3 Cl; its sort is unchecked against measurements", "r²SCAN": 102.89, "RPBE": 102.65, "PBEsol": 102.56}], "agreement": {"margin": 0.1, "all methods": {"on_each_member's_sign": {"agree": 3, "disagree": 0}, "on_each_pair's_order": {"agree": 2, "disagree": 0, "too_close_to_tell": 1}}, "RPBE against r²SCAN": {"on_each_member's_sign": {"agree": 3, "disagree": 0}, "on_each_pair's_order": {"agree": 2, "disagree": 0, "too_close_to_tell": 1}, "mean_difference": -0.247, "mean_absolute_difference_as_percent_of_the_mean_size": 0.2, "mean_absolute_difference_in_changes_between_members_as_percent_of_their_mean_size": 6.7}, "PBEsol against r²SCAN": {"on_each_member's_sign": {"agree": 3, "disagree": 0}, "on_each_pair's_order": {"agree": 2, "disagree": 0, "too_close_to_tell": 1}, "mean_difference": -0.31, "mean_absolute_difference_as_percent_of_the_mean_size": 0.3, "mean_absolute_difference_in_changes_between_members_as_percent_of_their_mean_size": 26.7}}}, {"quantity": "shift from free SiMeCl3's Si bonded to C and 3 Cl, in eV", "methods_and_checks": ["Plane-wave PAW DFT in VASP 6.6.1, as the difference of total energies with and without a core hole, corrected on a surface for the hole's periodic images. Each functional takes the same structure, which r²SCAN+rVV10 in our DFT code relaxed, mostly from a learned potential's proposal. Each element's binding energies are tied to one measured line, so the functionals' agreement on their size shows little, and it's their changes between members that test them. The runs have a frozen core, and on our test molecules r²SCAN's 2p shifts of Al, Si, P and S were on average 6 to 7% larger than all-electron PySCF's, by up to 0.6 eV, and some metals' were off by as large a share or more. A small shift whose initial- and final-state parts nearly cancel can be off by a larger one. A member with unlike atoms of an element gives the sort that its note names. Unless the quantity names an element, that atom can be of another element from one member to the next, as the one that binds comes first. Outside metals each face has its own zero, its vacuum level, so a change of binding energy between faces includes that of their potentials, and spectra wouldn't show it as it stands. Members can differ in their site and coverage, and their own records have the known errors."], "members": [{"member": "bare Mo(110)", "note": "2p3/2 of Si in SiMeCl3, bonded to C and 3 Cl; counted from free SiMeCl3's Si bonded to C and 3 Cl; its sort is unchecked against measurements", "r²SCAN": -1.48, "RPBE": -1.7, "PBEsol": -1.52}, {"member": "bare Ru(0001)", "note": "2p3/2 of Si in SiMeCl3, bonded to C and 3 Cl; counted from free SiMeCl3's Si bonded to C and 3 Cl; its sort is unchecked against measurements", "r²SCAN": -1.21, "RPBE": -1.41, "PBEsol": -1.24}, {"member": "bare Rh(111)", "note": "2p3/2 of Si in SiMeCl3, bonded to C and 3 Cl; counted from free SiMeCl3's Si bonded to C and 3 Cl; its sort is unchecked against measurements", "r²SCAN": -1.13, "RPBE": -1.31, "PBEsol": -1.16}], "agreement": {"margin": 0.1, "all methods": {"on_each_member's_sign": {"agree": 3, "disagree": 0}, "on_each_pair's_order": {"agree": 2, "disagree": 0, "too_close_to_tell": 1}}, "RPBE against r²SCAN": {"on_each_member's_sign": {"agree": 3, "disagree": 0}, "on_each_pair's_order": {"agree": 2, "disagree": 0, "too_close_to_tell": 1}, "mean_difference": -0.2, "mean_absolute_difference_as_percent_of_the_mean_size": 15.7, "mean_absolute_difference_in_changes_between_members_as_percent_of_their_mean_size": 11.4}, "PBEsol against r²SCAN": {"on_each_member's_sign": {"agree": 3, "disagree": 0}, "on_each_pair's_order": {"agree": 2, "disagree": 0, "too_close_to_tell": 1}, "mean_difference": -0.0333, "mean_absolute_difference_as_percent_of_the_mean_size": 2.6, "mean_absolute_difference_in_changes_between_members_as_percent_of_their_mean_size": 2.9}}}, {"quantity": "Cl 2p3/2 binding energy from the Fermi level, in eV", "methods_and_checks": ["Plane-wave PAW DFT in VASP 6.6.1, as the difference of total energies with and without a core hole, corrected on a surface for the hole's periodic images. Each functional takes the same structure, which r²SCAN+rVV10 in our DFT code relaxed, mostly from a learned potential's proposal. Each element's binding energies are tied to one measured line, so the functionals' agreement on their size shows little, and it's their changes between members that test them. The runs have a frozen core, and on our test molecules r²SCAN's 2p shifts of Al, Si, P and S were on average 6 to 7% larger than all-electron PySCF's, by up to 0.6 eV, and some metals' were off by as large a share or more. A small shift whose initial- and final-state parts nearly cancel can be off by a larger one. A member with unlike atoms of an element gives the sort that its note names. Unless the quantity names an element, that atom can be of another element from one member to the next, as the one that binds comes first. Outside metals each face has its own zero, its vacuum level, so a change of binding energy between faces includes that of their potentials, and spectra wouldn't show it as it stands. Members can differ in their site and coverage, and their own records have the known errors."], "members": [{"member": "bare Mo(110)", "note": "2p3/2 of Cl in SiMeCl3, bonded to Si, and to Mo of the surface; its sort is unchecked against measurements", "r²SCAN": 200.68, "RPBE": 200.57, "PBEsol": 200.52}, {"member": "bare Ru(0001)", "note": "2p3/2 of Cl in SiMeCl3, bonded to Si, and to Ru of the surface; its sort is unchecked against measurements", "r²SCAN": 200.43, "RPBE": 200.33, "PBEsol": 200.26}, {"member": "bare Rh(111)", "note": "2p3/2 of Cl in SiMeCl3, bonded to Si, and to Rh of the surface; its sort is unchecked against measurements", "r²SCAN": 200.24, "RPBE": 200.15, "PBEsol": 200.04}], "agreement": {"margin": 0.1, "all methods": {"on_each_member's_sign": {"agree": 3, "disagree": 0}, "on_each_pair's_order": {"agree": 3, "disagree": 0}}, "RPBE against r²SCAN": {"on_each_member's_sign": {"agree": 3, "disagree": 0}, "on_each_pair's_order": {"agree": 3, "disagree": 0}, "mean_difference": -0.1, "mean_absolute_difference_as_percent_of_the_mean_size": 0.0, "mean_absolute_difference_in_changes_between_members_as_percent_of_their_mean_size": 4.5}, "PBEsol against r²SCAN": {"on_each_member's_sign": {"agree": 3, "disagree": 0}, "on_each_pair's_order": {"agree": 3, "disagree": 0}, "mean_difference": -0.177, "mean_absolute_difference_as_percent_of_the_mean_size": 0.1, "mean_absolute_difference_in_changes_between_members_as_percent_of_their_mean_size": 9.1}}}, {"quantity": "shift from free SiMeCl3's Cl bonded to Si, in eV", "methods_and_checks": ["Plane-wave PAW DFT in VASP 6.6.1, as the difference of total energies with and without a core hole, corrected on a surface for the hole's periodic images. Each functional takes the same structure, which r²SCAN+rVV10 in our DFT code relaxed, mostly from a learned potential's proposal. Each element's binding energies are tied to one measured line, so the functionals' agreement on their size shows little, and it's their changes between members that test them. The runs have a frozen core, and on our test molecules r²SCAN's 2p shifts of Al, Si, P and S were on average 6 to 7% larger than all-electron PySCF's, by up to 0.6 eV, and some metals' were off by as large a share or more. A small shift whose initial- and final-state parts nearly cancel can be off by a larger one. A member with unlike atoms of an element gives the sort that its note names. Unless the quantity names an element, that atom can be of another element from one member to the next, as the one that binds comes first. Outside metals each face has its own zero, its vacuum level, so a change of binding energy between faces includes that of their potentials, and spectra wouldn't show it as it stands. Members can differ in their site and coverage, and their own records have the known errors."], "members": [{"member": "bare Mo(110)", "note": "2p3/2 of Cl in SiMeCl3, bonded to Si, and to Mo of the surface; counted from free SiMeCl3's Cl bonded to Si; its sort is unchecked against measurements", "r²SCAN": -0.96, "RPBE": -1.16, "PBEsol": -1.01}, {"member": "bare Ru(0001)", "note": "2p3/2 of Cl in SiMeCl3, bonded to Si, and to Ru of the surface; counted from free SiMeCl3's Cl bonded to Si; its sort is unchecked against measurements", "r²SCAN": -0.8, "RPBE": -0.98, "PBEsol": -0.83}, {"member": "bare Rh(111)", "note": "2p3/2 of Cl in SiMeCl3, bonded to Si, and to Rh of the surface; counted from free SiMeCl3's Cl bonded to Si; its sort is unchecked against measurements", "r²SCAN": -0.9, "RPBE": -1.06, "PBEsol": -0.93}], "agreement": {"margin": 0.1, "all methods": {"on_each_member's_sign": {"agree": 3, "disagree": 0}, "on_each_pair's_order": {"agree": 1, "disagree": 0, "too_close_to_tell": 2}}, "RPBE against r²SCAN": {"on_each_member's_sign": {"agree": 3, "disagree": 0}, "on_each_pair's_order": {"agree": 1, "disagree": 0, "too_close_to_tell": 2}, "mean_difference": -0.18, "mean_absolute_difference_as_percent_of_the_mean_size": 20.3, "mean_absolute_difference_in_changes_between_members_as_percent_of_their_mean_size": 25.0}, "PBEsol against r²SCAN": {"on_each_member's_sign": {"agree": 3, "disagree": 0}, "on_each_pair's_order": {"agree": 1, "disagree": 0, "too_close_to_tell": 2}, "mean_difference": -0.0367, "mean_absolute_difference_as_percent_of_the_mean_size": 4.1, "mean_absolute_difference_in_changes_between_members_as_percent_of_their_mean_size": 12.5}}}, {"quantity": "C 1s binding energy from the Fermi level, in eV", "methods_and_checks": ["Plane-wave PAW DFT in VASP 6.6.1, as the difference of total energies with and without a core hole, corrected on a surface for the hole's periodic images. Each functional takes the same structure, which r²SCAN+rVV10 in our DFT code relaxed, mostly from a learned potential's proposal. Each element's binding energies are tied to one measured line, so the functionals' agreement on their size shows little, and it's their changes between members that test them. The runs have a frozen core, and on our test molecules r²SCAN's 2p shifts of Al, Si, P and S were on average 6 to 7% larger than all-electron PySCF's, by up to 0.6 eV, and some metals' were off by as large a share or more. A small shift whose initial- and final-state parts nearly cancel can be off by a larger one. A member with unlike atoms of an element gives the sort that its note names. Unless the quantity names an element, that atom can be of another element from one member to the next, as the one that binds comes first. Outside metals each face has its own zero, its vacuum level, so a change of binding energy between faces includes that of their potentials, and spectra wouldn't show it as it stands. Members can differ in their site and coverage, and their own records have the known errors."], "members": [{"member": "bare Mo(110)", "note": "1s of C in SiMeCl3, bonded to 3 H and Si; its sort is unchecked against measurements", "r²SCAN": 285.03, "RPBE": 284.99, "PBEsol": 284.92}, {"member": "bare Ru(0001)", "note": "1s of C in SiMeCl3, bonded to 3 H and Si; its sort is unchecked against measurements", "r²SCAN": 284.77, "RPBE": 284.74, "PBEsol": 284.64}, {"member": "bare Rh(111)", "note": "1s of C in SiMeCl3, bonded to 3 H and Si; its sort is unchecked against measurements", "r²SCAN": 284.62, "RPBE": 284.59, "PBEsol": 284.46}], "agreement": {"margin": 0.1, "all methods": {"on_each_member's_sign": {"agree": 3, "disagree": 0}, "on_each_pair's_order": {"agree": 3, "disagree": 0}}, "RPBE against r²SCAN": {"on_each_member's_sign": {"agree": 3, "disagree": 0}, "on_each_pair's_order": {"agree": 3, "disagree": 0}, "mean_difference": -0.0333, "mean_absolute_difference_as_percent_of_the_mean_size": 0.0, "mean_absolute_difference_in_changes_between_members_as_percent_of_their_mean_size": 2.4}, "PBEsol against r²SCAN": {"on_each_member's_sign": {"agree": 3, "disagree": 0}, "on_each_pair's_order": {"agree": 3, "disagree": 0}, "mean_difference": -0.133, "mean_absolute_difference_as_percent_of_the_mean_size": 0.0, "mean_absolute_difference_in_changes_between_members_as_percent_of_their_mean_size": 12.2}}}, {"quantity": "shift from free SiMeCl3's C bonded to 3 H and Si, in eV", "methods_and_checks": ["Plane-wave PAW DFT in VASP 6.6.1, as the difference of total energies with and without a core hole, corrected on a surface for the hole's periodic images. Each functional takes the same structure, which r²SCAN+rVV10 in our DFT code relaxed, mostly from a learned potential's proposal. Each element's binding energies are tied to one measured line, so the functionals' agreement on their size shows little, and it's their changes between members that test them. The runs have a frozen core, and on our test molecules r²SCAN's 2p shifts of Al, Si, P and S were on average 6 to 7% larger than all-electron PySCF's, by up to 0.6 eV, and some metals' were off by as large a share or more. A small shift whose initial- and final-state parts nearly cancel can be off by a larger one. A member with unlike atoms of an element gives the sort that its note names. Unless the quantity names an element, that atom can be of another element from one member to the next, as the one that binds comes first. Outside metals each face has its own zero, its vacuum level, so a change of binding energy between faces includes that of their potentials, and spectra wouldn't show it as it stands. Members can differ in their site and coverage, and their own records have the known errors."], "members": [{"member": "bare Mo(110)", "note": "1s of C in SiMeCl3, bonded to 3 H and Si; counted from free SiMeCl3's C bonded to 3 H and Si; its sort is unchecked against measurements", "r²SCAN": -1.23, "RPBE": -1.39, "PBEsol": -1.27}, {"member": "bare Ru(0001)", "note": "1s of C in SiMeCl3, bonded to 3 H and Si; counted from free SiMeCl3's C bonded to 3 H and Si; its sort is unchecked against measurements", "r²SCAN": -1.08, "RPBE": -1.22, "PBEsol": -1.11}, {"member": "bare Rh(111)", "note": "1s of C in SiMeCl3, bonded to 3 H and Si; counted from free SiMeCl3's C bonded to 3 H and Si; its sort is unchecked against measurements", "r²SCAN": -1.14, "RPBE": -1.27, "PBEsol": -1.18}], "agreement": {"margin": 0.1, "all methods": {"on_each_member's_sign": {"agree": 3, "disagree": 0}, "on_each_pair's_order": {"agree": 1, "disagree": 0, "too_close_to_tell": 2}}, "RPBE against r²SCAN": {"on_each_member's_sign": {"agree": 3, "disagree": 0}, "on_each_pair's_order": {"agree": 1, "disagree": 0, "too_close_to_tell": 2}, "mean_difference": -0.143, "mean_absolute_difference_as_percent_of_the_mean_size": 12.5, "mean_absolute_difference_in_changes_between_members_as_percent_of_their_mean_size": null}, "PBEsol against r²SCAN": {"on_each_member's_sign": {"agree": 3, "disagree": 0}, "on_each_pair's_order": {"agree": 1, "disagree": 0, "too_close_to_tell": 2}, "mean_difference": -0.0367, "mean_absolute_difference_as_percent_of_the_mean_size": 3.2, "mean_absolute_difference_in_changes_between_members_as_percent_of_their_mean_size": null}}}, {"quantity": "shift from the substrate's own line, of a surface atom that the species has changed, in eV", "methods_and_checks": ["Plane-wave PAW DFT in VASP 6.6.1, as the difference of total energies with and without a core hole, corrected on a surface for the hole's periodic images. Each functional takes the same structure, which r²SCAN+rVV10 in our DFT code relaxed, mostly from a learned potential's proposal. Each element's binding energies are tied to one measured line, so the functionals' agreement on their size shows little, and it's their changes between members that test them. The runs have a frozen core, and on our test molecules r²SCAN's 2p shifts of Al, Si, P and S were on average 6 to 7% larger than all-electron PySCF's, by up to 0.6 eV, and some metals' were off by as large a share or more. A small shift whose initial- and final-state parts nearly cancel can be off by a larger one. A member with unlike atoms of an element gives the sort that its note names. Unless the quantity names an element, that atom can be of another element from one member to the next, as the one that binds comes first. Outside metals each face has its own zero, its vacuum level, so a change of binding energy between faces includes that of their potentials, and spectra wouldn't show it as it stands. Members can differ in their site and coverage, and their own records have the known errors."], "members": [{"member": "bare Mo(110)", "note": "3d5/2 of surface Mo bonded to 10 Mo, and to Cl of the species; its sort is unchecked against measurements", "r²SCAN": -0.16, "RPBE": -0.18, "PBEsol": -0.16}, {"member": "bare Ru(0001)", "note": "3d5/2 of surface Ru bonded to 9 Ru, and to Cl of the species; its sort is unchecked against measurements", "r²SCAN": -0.31, "RPBE": -0.3, "PBEsol": -0.26}, {"member": "bare Rh(111)", "note": "3d5/2 of surface Rh bonded to 9 Rh, and to Cl of the species; its sort is unchecked against measurements", "r²SCAN": -0.39, "RPBE": -0.4, "PBEsol": -0.38}], "agreement": {"margin": 0.1, "all methods": {"on_each_member's_sign": {"agree": 3, "disagree": 0}, "on_each_pair's_order": {"agree": 1, "disagree": 0, "too_close_to_tell": 2}}, "RPBE against r²SCAN": {"on_each_member's_sign": {"agree": 3, "disagree": 0}, "on_each_pair's_order": {"agree": 2, "disagree": 0, "too_close_to_tell": 1}, "mean_difference": -0.00667, "mean_absolute_difference_as_percent_of_the_mean_size": 4.7, "mean_absolute_difference_in_changes_between_members_as_percent_of_their_mean_size": 13.0}, "PBEsol against r²SCAN": {"on_each_member's_sign": {"agree": 3, "disagree": 0}, "on_each_pair's_order": {"agree": 1, "disagree": 0, "too_close_to_tell": 2}, "mean_difference": 0.02, "mean_absolute_difference_as_percent_of_the_mean_size": 7.0, "mean_absolute_difference_in_changes_between_members_as_percent_of_their_mean_size": 21.7}}}]}